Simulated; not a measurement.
{"series": "Co in the voids of amorphous Ta–Si–N with about 2.5 to 3 Ta to each Si", "what_changes": "the share of N", "about": "These values are gathered from the members' own records, and the series may have further members that aren't given here. A pair of members is compared in the methods that have both. The methods disagree on it if two put it in opposite orders, each by more than any stated margin, and it's otherwise too close to tell if one is within that margin. Signs are counted likewise. A percentage is null where the mean size is within the margin. Agreement between methods doesn't show that they're right.", "quantities": [{"quantity": "the mean solution energy of an extra atom that was put into a void, against its element, in eV", "methods_and_checks": ["Plane-wave PAW DFT, on paths that a learned potential proposed, in cells of 100 to 120 atoms that learned potentials quenched. The other methods are single points on them, and PBEsol's and RPBE's are scaled to their own volumes. This missed its check. It rests on three loose measurements of Cu's activation energy, with a mark of 25% on average. The last probably includes the energy of solution, and our mean top over the element is 58% under it. We found no value that we could use for amorphous Ta–N, Ta–Si–N, Ti–Si–N, W–N or a carbide. In 32 scored cases in metallic glasses the same barrier was on average 53% off, and too low in all. So these single hops' barriers and rates shouldn't be taken for those of long-range diffusion. No solution energy was checked. Sites differ, so in nitrides and carbides a case's mean solution energy has a standard error of about 0.24 eV (34% of its typical size), and its mean barrier one of 0.23 eV (18%). In other hosts those are 0.16 eV (26%) and 0.18 eV (16%)."], "members": [{"member": "amorphous Ta₇₅Si₂₅"}, {"member": "amorphous Ta₃₆Si₁₄N₅₀"}]}, {"quantity": "the mean barrier of the lowest single hop that was found from where it came to rest, in eV", "methods_and_checks": ["Plane-wave PAW DFT, on paths that a learned potential proposed, in cells of 100 to 120 atoms that learned potentials quenched. The other methods are single points on them, and PBEsol's and RPBE's are scaled to their own volumes. This missed its check. It rests on three loose measurements of Cu's activation energy, with a mark of 25% on average. The last probably includes the energy of solution, and our mean top over the element is 58% under it. We found no value that we could use for amorphous Ta–N, Ta–Si–N, Ti–Si–N, W–N or a carbide. In 32 scored cases in metallic glasses the same barrier was on average 53% off, and too low in all. So these single hops' barriers and rates shouldn't be taken for those of long-range diffusion. No solution energy was checked. Sites differ, so in nitrides and carbides a case's mean solution energy has a standard error of about 0.24 eV (34% of its typical size), and its mean barrier one of 0.23 eV (18%). In other hosts those are 0.16 eV (26%) and 0.18 eV (16%)."], "members": [{"member": "amorphous Ta₇₅Si₂₅"}, {"member": "amorphous Ta₃₆Si₁₄N₅₀"}]}, {"quantity": "the mean energy at that hop's top, against the guest's element, in eV", "methods_and_checks": ["Plane-wave PAW DFT, on paths that a learned potential proposed, in cells of 100 to 120 atoms that learned potentials quenched. The other methods are single points on them, and PBEsol's and RPBE's are scaled to their own volumes. This missed its check. It rests on three loose measurements of Cu's activation energy, with a mark of 25% on average. The last probably includes the energy of solution, and our mean top over the element is 58% under it. We found no value that we could use for amorphous Ta–N, Ta–Si–N, Ti–Si–N, W–N or a carbide. In 32 scored cases in metallic glasses the same barrier was on average 53% off, and too low in all. So these single hops' barriers and rates shouldn't be taken for those of long-range diffusion. No solution energy was checked. Sites differ, so in nitrides and carbides a case's mean solution energy has a standard error of about 0.24 eV (34% of its typical size), and its mean barrier one of 0.23 eV (18%). In other hosts those are 0.16 eV (26%) and 0.18 eV (16%)."], "members": [{"member": "amorphous Ta₇₅Si₂₅"}, {"member": "amorphous Ta₃₆Si₁₄N₅₀"}]}]}